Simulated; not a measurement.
{"formula": "Y2Zr8O19", "space_group": "P-4m2", "property": "band gap under pressure", "method": {"name": "r²SCAN, from cells of slightly less and more volume with the shape and atoms relaxed, at 0 K", "program": "dft", "known_error": "In our tests of r²SCAN on nine mostly stiff crystals without moments, the gap's dE/d ln V was on average 1.0 eV from the measured one and its dE/dP 7 meV per GPa, though a soft crystal's error per GPa can be many times that."}, "notes": ["The remaining notes are on the crystal's structure and ground state.", "The gap in r²SCAN is typically 20 to 30% too narrow, by our tests."], "caution": "Some of these results are doubtful; see the notes after them.", "structure": {"cell": {"a": 3.623, "c": 26.03}, "sites": [["Y", "2g", 0, 0.5, 0.4415], ["Zr", "2g", 0, 0.5, 0.0488], ["Zr", "2g", 0, 0.5, 0.2454], ["Zr", "2g", 0, 0.5, 0.6555], ["Zr", "2g", 0, 0.5, 0.8532], ["O", "1a", 0, 0, 0], ["O", "1b", 0.5, 0.5, 0], ["O", "1c", 0.5, 0.5, 0.5], ["O", "2e", 0, 0, 0.1017], ["O", "2e", 0, 0, 0.2028], ["O", "2e", 0, 0, 0.3031], ["O", "2e", 0, 0, 0.4022], ["O", "2f", 0.5, 0.5, 0.0942], ["O", "2f", 0.5, 0.5, 0.1898], ["O", "2f", 0.5, 0.5, 0.287], ["O", "2f", 0.5, 0.5, 0.3855]], "relaxed_in": "r²SCAN", "starting_structure": "a calculated one from the Alexandria database"}, "values": {"gap_slope_with_pressure_meV_per_GPa": -12.8, "gap_slope_with_log_volume_eV": 2.55, "least_direct_gap_slope_with_log_volume_eV": 4.07, "hydrostatic_bulk_modulus_GPa": 199}, "ground_state": {"method": "r²SCAN", "program": "dft", "energy_above_hull_meV_per_atom": 103, "band_gap_eV": 2.71, "magnetic_order": "none"}, "notes_on_the_results": {"notes": ["With 2% less and more volume (steps of 0.02 in ln V), and the shape and atoms relaxed, the pressure changes by +4.18 and −3.77 GPa, which is a bulk modulus of 199 GPa. Each 1% of volume changes a by 0.28% and c by 0.43%.", "The r²SCAN gap changes by −52 meV when squeezed and by +50 meV when stretched, so dE/d ln V is 2.55 eV and dE/dP is −12.8 meV per GPa.", "The least direct gap changes by −88 meV when squeezed and by +75 meV when stretched, so its dE/d ln V is 4.07 eV and its dE/dP is −20.5 meV per GPa.", "Its elastic constants didn't settle whether the structure is mechanically stable, and these results are for it with its symmetry kept."]}, "run_times": {"this_property": ["r²SCAN relaxation in a fixed cell, 5 runs (29 atoms, 100 k-points): from 16 s (1 step) to 50 s (5 steps) on 16 vCPUs (AMD EPYC), summing to 2.9 min.", "r²SCAN single point with band energies, 3 runs (29 atoms, 49 k-points, bands at 26 k-points): 11 to 16 s each on 16 vCPUs (AMD EPYC), summing to 39 s.", "Together these used 57 vCPU-minutes."]}}